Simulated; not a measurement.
{"formula": "C32H26Mn2N4O10", "space_group": "P-1", "property": "effective masses", "method": {"name": "r²SCAN+rVV10 without spin–orbit coupling or phonons, as the bare bands' conductivity masses, averaged over each edge's carriers at 300 K", "program": "The DFT code and BoltzTraP2 26.3.1"}, "notes": ["A carrier's mass is the harmonic mean over directions.", "The distance to the next band is the least at one k-point, among the states within 0.1 eV of the edge.", "A density-of-states mass is that of one band with both spins which would hold as many carriers.", "The moments are held in their order, which a real crystal may have lost at 300 K. Another order, even of nearly the same energy, can halve or double a heavy mass.", "Values are capped at 50 mₑ. A heavier mass is only rough, and the interpolation's noise can make it far too light.", "Coordinates of k are in the reciprocal axes of the conventional cell.", "The remaining notes are on the crystal's structure and ground state.", "Without a U, the gap in r²SCAN+rVV10 of a compound with moments on an open d shell can be several times too narrow.", "r²SCAN+rVV10 can choose the wrong magnetic order, or give one to a crystal that really has none."], "caution": "Some of these results are doubtful; see the notes after them.", "structure": {"cell": {"a": 7.488, "b": 9.703, "c": 10.762, "alpha": 84.64, "beta": 71.93, "gamma": 68.71}, "sites": [["N", "2i", 0.0009, 0.3173, 0.4101], ["N", "2i", 0.1868, 0.441, 0.7094], ["H", "2i", 0.0845, 0.8673, 0.079], ["H", "2i", 0.0972, 0.0699, 0.6439], ["H", "2i", 0.1929, 0.7286, 0.2158], ["H", "2i", 0.1489, 0.5824, 0.0273], ["H", "2i", 0.2154, 0.1124, 0.401], ["H", "2i", 0.2196, 0.3245, 0.8755], ["H", "2i", 0.299, 0.0288, 0.9901], ["H", "2i", 0.3022, 0.9923, 0.8323], ["H", "2i", 0.3416, 0.4348, 0.0326], ["H", "2i", 0.3446, 0.8761, 0.4865], ["H", "2i", 0.3721, 0.7412, 0.6906], ["H", "2i", 0.4566, 0.4812, 0.1994], ["H", "2i", 0.5241, 0.1165, 0.7578], ["Mn", "2i", 0.0728, 0.3519, 0.2001], ["C", "2i", 0.0251, 0.173, 0.6015], ["C", "2i", 0.0576, 0.8348, 0.8932], ["C", "2i", 0.0881, 0.9255, 0.9872], ["C", "2i", 0.0893, 0.1952, 0.4668], ["C", "2i", 0.1353, 0.7169, 0.3205], ["C", "2i", 0.1582, 0.5745, 0.5144], ["C", "2i", 0.2316, 0.586, 0.3777], ["C", "2i", 0.2573, 0.4461, 0.578], ["C", "2i", 0.2806, 0.3247, 0.7699], ["C", "2i", 0.2894, 0.9475, 0.9303], ["C", "2i", 0.4025, 0.4692, 0.3041], ["C", "2i", 0.4261, 0.3326, 0.5022], ["C", "2i", 0.4503, 0.2071, 0.7031], ["C", "2i", 0.4712, 0.8084, 0.925], ["C", "2i", 0.4957, 0.3468, 0.3642], ["C", "2i", 0.4778, 0.7891, 0.4309], ["O", "2i", 0.0328, 0.712, 0.9341], ["O", "2i", 0.0505, 0.881, 0.7827], ["O", "2i", 0.1995, 0.4955, 0.0782], ["O", "2i", 0.3627, 0.1907, 0.1545], ["O", "2i", 0.4479, 0.7049, 0.9994]], "relaxed_in": "r²SCAN+rVV10", "starting_structure": "a measured one from the Crystallography Open Database"}, "values": {"electron_mass_mₑ": 4.8, "electron_masses_by_direction_mₑ": {"along [1−10]": 2.0, "at 17° from [110]": 7.8, "normal to the ab plane": "over 50"}, "electron_density_of_states_mass_mₑ": 3.5, "effective_density_of_conduction_states_at_300_K_per_cm3": 1.7e+20, "conduction_bottom_at": "zone-boundary point k = (0, 0.5, 0)", "distance_to_the_next_conduction_band_of_its_spin_eV": 0.13, "distance_to_the_conduction_bottom_of_the_other_spin_eV": 0.1, "hole_mass_mₑ": 18, "hole_masses_by_direction_mₑ": {"at 23° from [1−10]": 7.8, "at 7° from [110]": 29, "at 2° from the normal to the ab plane": "over 50"}, "hole_density_of_states_mass_mₑ": 6.2, "effective_density_of_valence_states_at_300_K_per_cm3": 3.9e+20, "valence_top_at": "zone-boundary point k = (0, 0.5, −0.5)", "distance_to_the_next_valence_band_of_its_spin_eV": 0.0, "distance_to_the_valence_top_of_the_other_spin_eV": 1.88}, "ground_state": {"method": "r²SCAN+rVV10", "program": "dft", "energy_above_hull_meV_per_atom": 163, "magnetic_order": "ferromagnetic", "kind_of_order_is_decided_in_this_method": false}, "notes_on_the_results": {"notes": ["Electrons, whose edge lies at the zone-boundary point k = (0, 0.5, 0): 2.00 mₑ along [1−10], 7.78 at 17° from [110] and 1700 normal to the ab plane, with a harmonic mean of 4.77. Their density-of-states mass, that of one band with both spins which would hold as many carriers as all their valleys do, is 3.54 mₑ. At the edge's own wavevector, the next band of its spin lies 0.24 eV higher. Among the states within 0.1 eV of the edge, that vertical distance falls to about 0.13 eV. The other spin's edge lies about 0.10 eV higher.", "Holes, whose edge lies at the zone-boundary point k = (0, 0.5, −0.5): 7.77 mₑ at 23° from [1−10], 28.9 at 7° from [110] and 300 at 2° from the normal to the ab plane, with a harmonic mean of 18.0. Their density-of-states mass, that of one band with both spins which would hold as many carriers as all their valleys do, is 6.18 mₑ. At the edge's own wavevector, the next band of its spin lies 0.11 eV lower. Among the states within 0.1 eV of the edge, that vertical distance falls to zero. The other spin's edge lies about 1.88 eV lower.", "The gap of these bands, 1.05 eV, is well under HSE06's, 2.57, so their edges may be other states than the real ones, or have other shapes.", "The remaining notes are on the crystal's structure and ground state.", "The magnetic order is undecided, since the lowest states are too close to rank with confidence.", "The gap depends on the order: in r²SCAN+rVV10 and on the same k-points, another state, with opposed spins and no net moment, has a gap that is 0.09 eV wider."], "on_the_method": {"known_error": "We have no test on magnets or on bands as narrow as its electrons' and holes', whose masses depend strongly on the functional, and whose real carriers often hop as small polarons."}}, "run_times": {"this_property": ["r²SCAN+rVV10 single point with band energies, 4 runs (74 atoms, 60 k-points, spin-polarised): from 74 s (bands at 46 k-points) to 4.3 min (bands at 320 k-points) on 16 vCPUs (AMD EPYC), summing to 12 min.", "BoltzTraP2, band interpolation and Boltzmann transport (74 atoms, 9 bands, 299 irreducible k-points): 4 s on 4 vCPUs (AMD EPYC).", "Together these used 3.3 vCPU-hours."]}}